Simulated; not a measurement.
{"formula": "Ba3Al2Si2", "space_group": "Immm", "property": "pair of antisites", "of": {"defect": "Al and Si on each other's sites", "charge": 0}, "method": {"name": "r²SCAN supercell, relaxed in a fixed cell", "program": "dft", "known_error": "It wasn't checked against measurement; in our tests larger cells changed it by up to 0.52 eV, and may change it by more where the two atoms aren't neighbours or leave their sites."}, "notes": ["Two nearby atoms of unlike elements, from among Al, Ba and Si, were exchanged in a supercell of 56 atoms that repeats every 10.0 Å, and all atoms were relaxed in the fixed cell.", "An element's sites are numbered in the order in which the structure lists them."], "caution": "The crystal's structure or ground state is in some doubt; see the notes after the results.", "values": {"energy_to_exchange_two_nearby_atoms_eV": 0.36}, "structure": {"cell": {"a": 4.309, "b": 5.149, "c": 19.971}, "sites": [["Ba", "2a", 0, 0, 0], ["Ba", "4j", 0.5, 0, 0.1846], ["Al", "4i", 0, 0, 0.4348], ["Si", "4j", 0.5, 0, 0.3667]], "relaxed_in": "r²SCAN", "starting_structure": "a measured one from the Crystallography Open Database"}, "ground_state": {"method": "r²SCAN", "program": "dft", "energy_above_hull_meV_per_atom": 0, "magnetic_order": "none"}, "notes_on_the_results": {"notes": ["The cheapest pair that stays exchanged is Al–Si (2.55 Å), whose exchange takes 0.36 eV.", "The mean distance to the atoms that were nearest to each site goes from 2.57 to 2.51 Å with Si on Al's site (2 Al and 1 Si) and from 2.55 to 2.59 Å with Al on Si's site (1 Si and 1 Al).", "A learned potential (PET-OMat) gave DFT its first guesses, and found no other low minimum by pushing the atoms around this pair, leaving aside any in which it goes back. Also relaxed: Ba1–Si (5.68 Å) from a pushed guess, 4.07 eV higher; Ba1–Si (5.68 Å) from its first guess, 5.20 eV higher. Part of that comparison is only on the relaxation's coarser k-points. Ba2–Si (3.51 Å), Al–Ba1 (3.60 Å), Ba1–Si (3.70 Å) and another Al–Ba1 (3.60 Å) don't count, since on relaxing one of the two atoms goes back to its own site. Further pairs were relaxed only with that potential, which puts Al–Ba2 (3.51 Å) and Ba2–Si (3.64 Å) higher, though it can misrank them.", "The remaining notes are on the crystal's structure and ground state.", "Its volume ends 6% larger than in the measured structure from which it began, which is beyond the usual error."]}, "run_times": {"this_property": ["The learned potential PET-OMat, relaxations of a supercell with an antisite pair, 2 runs (56 atoms): 34 s (6 defect positions) and 38 s (2 defect positions) on 16 vCPUs (Intel Xeon).", "r²SCAN relaxation in a fixed cell, 9 runs (56 atoms, 8 k-points): from 21 s (4 steps) to 2.0 min (32 steps) on 16 vCPUs (AMD EPYC), summing to 9.4 min.", "r²SCAN single point, 3 runs: from 22 s (7 atoms, 864 k-points) to 2.6 min (56 atoms, 108 k-points) on 16 vCPUs (AMD EPYC), summing to 4.5 min.", "r²SCAN single point (7 atoms, 64 k-points): 7 s on 4 vCPUs (AMD EPYC).", "Together these used 4.0 vCPU-hours.", "Its runs, timed or not, include those on the perfect crystal."]}}